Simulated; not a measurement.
{"formula": "Rb2CdPaSe4", "space_group": "P2/m", "property": "effective masses", "method": {"name": "r²SCAN+rVV10 without spin–orbit coupling or phonons, as the bare bands' conductivity masses, averaged over each edge's carriers at 300 K", "program": "The DFT code and BoltzTraP2 26.3.1"}, "notes": ["A carrier's mass is the harmonic mean over directions.", "The distance to the next band is the least at one k-point, among the states within 0.1 eV of the edge.", "The moments are held in their order, which a real crystal may have lost at 300 K. Another order, even of nearly the same energy, can halve or double a heavy mass.", "Values are capped at 50 mₑ. A heavier mass is only rough, and the interpolation's noise can make it far too light.", "The magnetic cell is 4 times as large as the crystal's primitive cell. That folds the bands, so the next band can be the same one, brought from another wavevector.", "In reality an actinide's 5f bands are much changed by spin–orbit coupling and by correlation, which are left out, so the figures for any edge that is made of them are only a rough guide.", "The remaining notes are on the crystal's structure and ground state.", "Few compounds of Pa have been made, so a missing competing phase is likelier than usual.", "A partly filled 5f shell has several states in r²SCAN, and a calculation can end in one that is up to 0.1 eV per atom above the lowest, with another gap and another ranking of the magnetic orders.", "r²SCAN puts the filled 5f levels of protactinium too high and the empty ones too low, so the real gap may be much wider than r²SCAN's.", "With spin–orbit coupling a gap in r²SCAN+rVV10 is usually too narrow, so it needn't be nearer the real one than the gap without.", "r²SCAN+rVV10 can choose the wrong magnetic order, or give one to a crystal that really has none."], "caution": "Some of these results are doubtful; see the notes after them.", "values": {"electron_mass_mₑ": 34, "electron_masses_by_direction_mₑ": {"at 16° from [101]": 16, "at 8° from [10−1]": "over 50", "along b": "over 50"}, "electron_density_of_states_mass_mₑ": 10, "effective_density_of_conduction_states_at_300_K_per_cm3": 8.4e+20, "distance_to_the_next_conduction_band_of_its_spin_eV": 0.05, "hole_mass_mₑ": "over 50", "hole_masses_by_direction_mₑ": {"at 4° from the normal to the bc plane": "over 50", "across that direction": "over 50"}, "hole_density_of_states_mass_mₑ": 16, "effective_density_of_valence_states_at_300_K_per_cm3": 1.7e+21, "distance_to_the_next_valence_band_of_its_spin_eV": 0.06}, "structure": {"cell": {"a": 7.248, "b": 4.242, "c": 8.322, "beta": 108.27}, "sites": [["Rb", "1a", 0, 0, 0], ["Rb", "1e", 0.5, 0.5, 0], ["Cd", "1f", 0, 0.5, 0.5], ["Pa", "1g", 0.5, 0, 0.5], ["Se", "2m", 0.2303, 0, 0.6903], ["Se", "2n", 0.2754, 0.5, 0.2952]], "relaxed_in": "r²SCAN+rVV10", "starting_structure": "a calculated one from the Alexandria database"}, "ground_state": {"method": "r²SCAN+rVV10", "program": "dft", "energy_above_hull_meV_per_atom": 30, "magnetic_order": "antiferromagnetic"}, "notes_on_the_results": {"notes": ["Electrons: 15.7 mₑ at 16° from [101], 50 at 8° from [10−1] and 170 along b, with a harmonic mean of 33.5. Their density-of-states mass, with all bands and valleys, is 10.4 mₑ. At the edge's own wavevector, the next band of its spin lies 0.13 eV higher. Among the states within 0.1 eV of the edge, that vertical distance falls to about 0.05 eV.", "Holes: 390 mₑ at 4° from the normal to the bc plane and 1200 across that direction, with a harmonic mean of 720. Their density-of-states mass, with all bands and valleys, is 16.5 mₑ. At the edge's own wavevector, the next band of its spin lies 0.07 eV lower. Among the states within 0.1 eV of the edge, that vertical distance falls to about 0.06 eV.", "The gap of these bands, 0.75 eV, is well under HSE06's, 2.12, so their edges may be other states than the real ones, or have other shapes.", "The remaining notes are on the crystal's structure and ground state.", "The ground state's moments on protactinium are the spins alone, without the orbital moments that spin–orbit coupling brings. The real moments on protactinium, and their order, may be quite different, or they may vanish.", "The ground state's band edges weren't searched for again with spin–orbit coupling, so its gap with that may be too wide."], "on_the_method": {"known_error": "We have no test on magnets or on bands as narrow as its electrons' and holes', whose masses depend strongly on the functional, and whose real carriers often hop as small polarons."}}, "run_times": {"this_property": ["r²SCAN+rVV10 single point with band energies, 6 runs (32 atoms, 40 k-points, spin-polarised): from 3.2 min (bands at 24 k-points) to 17 min (bands at 320 k-points) on 16 vCPUs (Intel Xeon), summing to 59 min.", "BoltzTraP2, band interpolation and Boltzmann transport (32 atoms, 20 bands, 218 irreducible k-points): 4 s on 4 vCPUs (AMD EPYC).", "Together these used 16 vCPU-hours."]}}